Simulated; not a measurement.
{"formula": "Pd2InSn", "space_group": "Pmmn", "property": "Bader charges", "method": {"name": "r²SCAN, with Bader's analysis of the density", "program": "our DFT code", "known_error": "In our tests on over 100 crystals, our DFT code's and VASP's mean charges of an element differed by 0.01 e in the median, and by about 0.3 e at most, in perchlorates, where our DFT code's match a calculation with all the electrons."}, "notes": ["A Bader charge is not an oxidation state: in a salt it's usually smaller, and in an alloy it also counts how the atoms share the space.", "Our own script averages the atoms' charges, and gives any maximum of the density on a bond between two like atoms of a non-metal or metalloid to those atoms.", "Electrons between the atoms, as in an electride, count as an atom's unless the density has a maximum there.", "The values leave out spin–orbit coupling."], "structure": {"origin_choice": 2, "cell": {"a": 4.049, "b": 5.583, "c": 7.136}, "sites": [["Pd", "4e", 0.25, 0.5002, 0.2443], ["In", "2a", 0.25, 0.25, 0.5783], ["Sn", "2b", 0.25, 0.75, 0.9173]], "relaxed_in": "r²SCAN", "starting_structure": "a calculated one from the Alexandria database"}, "values": {"mean_charges_e": {"Pd": -0.65, "In": 0.62, "Sn": 0.67}, "mean_basin_volumes_Å3": {"Pd": 20.3, "In": 19.8, "Sn": 20.3}}, "ground_state": {"method": "r²SCAN", "program": "our DFT code", "energy_above_hull_meV_per_atom": 46, "magnetic_order": "none"}, "notes_on_the_results": {"notes": ["The remaining notes are on the crystal's structure and ground state.", "The crystal's relaxation began in space group P2_1/m with 8 atoms in the primitive cell, and ended within 0.03 Å of the higher symmetry of space group Pmmn.", "Another structure of this formula, one from Alexandria in space group P2_1/c, lies 22 meV per atom below the crystal."]}, "run_times": {"this_property": ["Our DFT code, r²SCAN single point with Bader charges (8 atoms, 540 k-points): 21 s on 16 vCPUs (Intel Xeon)."]}}